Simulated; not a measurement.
{"stack_from_the_bottom_up": "Ta(110) | Ir(111)", "subject": "The electrical resistance and the adhesion of a clean, sharp join of two conductors, as at the floor of a via in a chip's wiring.", "series": ["Sharp joins with Ta(110) (what changes is the other conductor, and with it the match of the lattices)", "Sharp joins with Ir(111) (what changes is the other conductor, and with it the match of the lattices)"], "method": {"structure": "Plane-wave PAW r²SCAN in our DFT code, at 0 K, with a smooth cutoff centred on 570 eV and no spin–orbit coupling. The slab has 55 atoms and 39 Å², with vacuum beyond it and a dipole correction. Its crystals share one plane lattice, at which each bulk was relaxed along the normal. Each lead's outer planes keep that bulk's spacing, and the upper ones move as one block. The rest was relaxed with 20 k-points in the plane and 0.2 eV of Gaussian smearing, without spin.", "search": "The learned potentials PET-MAD-XS and PET-MAD proposed forms, in 360 relaxations and short anneals. Those varied each crystal's translation and twin, and the number of each lead's atoms at its face (by whole formula units), which come from or go to its bulk. 2 of 2 independent searches ended within 0.01 J/m² of PET-MAD's lowest. r²SCAN relaxed 4 forms, and the lowest that kept both leads' crystals whole is given. The faces, their terminations and orientation, and the repeat were chosen, and not searched. The interfaces were kept sharp, so mixing and reaction weren't tried.", "resistance": "Landauer transmission at zero bias between two semi-infinite perfect crystals, from plane-wave PAW DFT in our DFT code, in r²SCAN, PBEsol, LAK (the meta-GGA of Lebeda, Aschebrock and Kümmel) and PBEsol+SOC (with spin–orbit coupling), all on one structure. The junction's potential comes from a slab of 105 atoms, with about 15 Å or more of each crystal, k-points that span 38 Å or more, a Gaussian smearing of 0.1 eV and no search for lower electronic states. Each crystal's potential comes from a bulk run of its own. The plane waves fade out smoothly around 570 eV in r²SCAN, 330 eV in PBEsol, 570 eV in LAK and 330 eV in PBEsol+SOC. The conductance per area, G, is averaged over the electrons' energies at 300 K, with the atoms at rest, and is summed over 128 inequivalent k-points in r²SCAN, on a fixed mesh of 18×14. With G₁ and G₂ the perfect crystals' ballistic conductances, the specific resistance is 1/G − (1/G₁ + 1/G₂)/2, a formula that takes the arriving electrons' directions to be randomised. 1 fΩ m² is 10⁻¹⁵ Ω m².", "adhesion": "The work of adhesion parts two materials. A bare lead is left with a perfect, pure face, for which any atoms come from or go to its bulk. Each half keeps the stack's plane lattice, and was shaken and relaxed by r²SCAN, with no search for reconstructions. The energies are single points with 42 k-points and 0.15 eV of smearing, extrapolated to none, each with a search for lower electronic states, which tries other magnetic orders in r²SCAN only. PBEsol and RPBE use r²SCAN's structures, scaled evenly to their own mean volume of the two leads."}, "checks_and_errors": {"resistance": "This method missed its lab check. On sharp joins of 27 pairs of elemental metals, the main method differed from the resistances measured in cold, mostly sputtered multilayers by a factor of 1.8 on average, with 16 too high, and several off by over threefold. A magnet counted by a quarter of the sum of its two spins' resistances. Without the 4 pairs that mix most in those samples the mean factor was 1.6. Where two pairs' measurements differ by over 75%, it ordered them rightly 83% of the time. Through a layer of h-BN it was many orders of magnitude under the one measurement, whose transferred sheet may not have been in clean contact. We found no usable measurement for a conducting liner, a residue or a compound's join. As a second code, SIESTA with TBtrans repeated 88 of our smaller junctions in PBEsol, on the same structures and by the same formula. Of those, 53 had a liner or residue, and 81 were drawn at random. It gave no result on 2 more. It hadn't finished 2 more. Our DFT code's whole resistance differed from SIESTA's by a median 1.9%, and by at most 17%.", "adhesion": "Works of adhesion missed our lab check, on 12 similar pairs, nearly all with Cu. Clean cells at 0 K differed from the measurements, most of which were made hot, by 99% of their size on average (10 too high).", "our_tests_of_these_stacks": "In 12 stacks, longer leads with refined k-points moved the resistance by under 4%, but by 9% through graphene. In eight, denser k-points moved the work by under 1%. Relaxing 4 Å more of each lead moved the work by up to 3%, and the resistance by up to 4% in six joins and by 5, 9 and 21% through three crystalline films. In 12 joins drawn at random, a search of twice the effort from another seed found a form over 0.01 J/m² lower once, by 0.02 J/m². Another orientation can change both values far more.", "limits": "A real join is often rough, mixed or contaminated. A small repeat has no widely spaced misfit dislocations, and fixes the crystals' orientation and strain."}, "layers_in_r²SCAN": {"lower Ta": {"crystal": "bcc", "surface_cells": 5, "principal_strains_in_the_plane_percent": [0.4, -0.6], "strain_along_the_normal_percent": 0.1}, "upper Ir": {"crystal": "fcc", "surface_cells": 6, "principal_strains_in_the_plane_percent": [0.6, -0.4], "strain_along_the_normal_percent": -0.1, "least_angle_between_its_closest_rows_and_those_of_the_crystal_below_deg": 19}, "atoms_added_to_the_lower_and_the_upper_lead's_perfect_face": [0, 0]}, "resistance": {"by_method": {"r²SCAN": {"specific_resistance_fOhm_m2": 0.793, "conductance_per_fOhm_m2": 0.7399, "perfect_crystal's_ballistic_conductance_per_fOhm_m2": {"lower Ta": 1.7, "upper Ir": 1.89}, "percent_of_channels_reflected": {"lower Ta": 56.5, "upper Ir": 60.9}, "percent_that_must_reflect_for_want_of_a_channel_at_the_same_wavevector_of_this_cell": {"lower Ta": 5.0, "upper Ir": 14.0}, "change_in_the_resistance_on_every_other_k_point_percent": 0.5}, "PBEsol": {"specific_resistance_fOhm_m2": 0.746, "conductance_per_fOhm_m2": 0.7735, "perfect_crystal's_ballistic_conductance_per_fOhm_m2": {"lower Ta": 1.75, "upper Ir": 1.91}, "percent_of_channels_reflected": {"lower Ta": 55.8, "upper Ir": 59.6}, "percent_that_must_reflect_for_want_of_a_channel_at_the_same_wavevector_of_this_cell": {"lower Ta": 6.0, "upper Ir": 14.0}, "change_in_the_resistance_on_every_other_k_point_percent": 0.1}, "LAK": {"specific_resistance_fOhm_m2": 0.846, "conductance_per_fOhm_m2": 0.7024, "perfect_crystal's_ballistic_conductance_per_fOhm_m2": {"lower Ta": 1.62, "upper Ir": 1.86}, "percent_of_channels_reflected": {"lower Ta": 56.6, "upper Ir": 62.2}, "percent_that_must_reflect_for_want_of_a_channel_at_the_same_wavevector_of_this_cell": {"lower Ta": 4.0, "upper Ir": 16.0}, "change_in_the_resistance_on_every_other_k_point_percent": 1.2}, "PBEsol+SOC": {"specific_resistance_fOhm_m2": 0.784, "conductance_per_fOhm_m2": 0.7413, "perfect_crystal's_ballistic_conductance_per_fOhm_m2": {"lower Ta": 1.74, "upper Ir": 1.8}, "percent_of_channels_reflected": {"lower Ta": 57.4, "upper Ir": 58.8}, "percent_that_must_reflect_for_want_of_a_channel_at_the_same_wavevector_of_this_cell": {"lower Ta": 8.0, "upper Ir": 11.0}, "change_in_the_resistance_on_every_other_k_point_percent": -0.6}}, "range_across_methods_as_percent_of_their_mean": 12.6, "what_it_adds_to_a_via_of_10_by_10_nm_in_r²SCAN_ohm": 7.93, "specific_resistance_if_the_join_scattered_every_electron_at_random_from_r²SCAN's_leads_fOhm_m2": 0.558}, "adhesion": {"lower Ta | upper Ir": {"work_of_adhesion_J_m2": {"r²SCAN": 5.71, "PBEsol": 5.75, "RPBE": 4.86}, "work_functions_of_the_parted_faces_in_r²SCAN_eV": {"lower half": 4.85, "upper half": 5.56}}}, "with_copper_for_comparison": {"Ta(110) | Cu(111)": {"specific_resistance_fOhm_m2": {"r²SCAN": 0.887, "PBEsol": 0.807, "LAK": 1.02, "PBEsol+SOC": 0.823}, "work_of_adhesion_J_m2": {"r²SCAN": 3.51, "PBEsol": 3.65, "RPBE": 2.79}}, "Cu(111) | Ir(111)": {"specific_resistance_fOhm_m2": {"r²SCAN": 0.486, "PBEsol": 0.488, "LAK": 0.503, "PBEsol+SOC": 0.496}, "work_of_adhesion_J_m2": {"r²SCAN": 3.39, "PBEsol": 3.57, "RPBE": 2.62}}}, "bonds_and_charges_in_r²SCAN": {"lower Ta | upper Ir": {"spacing_of_the_two_first_layers_A": 2.3, "their_ranges_of_heights_A": [0.04, 0.15], "pairs_of_the_two_materials": {"Ta-Ir": {"shortest_A": 2.51, "within_3.43_A": {"per_nm2": 44.1, "mean_A": 2.9}}}, "atoms_at_the_interface": {"lower Ta": {"Ta": {"atoms": 5, "mean_bader_charge_e": 0.49}}, "upper Ir": {"Ir": {"atoms": 6, "mean_bader_charge_e": -0.42}}}}, "the leads' deeper relaxed planes": {"lower Ta": {"Ta": {"atoms": 10, "mean_bader_charge_e": 0.02}}, "upper Ir": {"Ir": {"atoms": 12, "mean_bader_charge_e": 0.0}}}, "net_bader_charge_e_per_nm2": {"lower Ta": 6.7, "upper Ir": -6.7}}, "structure": {"about": "The relaxed slab. Its first 10 atoms and its next 12 are perfect crystal, which the lower and the upper lead continue.", "cell_A": [[5.459, 0.0, 0.0], [-1.427, 7.0548, 0.0], [0.0, 0.0, 34.0]], "atoms_A": [["Ta", 0.521, 2.822, 8.84], ["Ta", 1.042, 5.644, 8.84], ["Ta", 2.99, 1.411, 8.84], ["Ta", 3.511, 4.233, 8.84], ["Ta", 0.0, 0.0, 8.84], ["Ta", 2.016, 3.527, 6.5], ["Ta", 2.537, 6.349, 6.5], ["Ta", 4.485, 2.116, 6.5], ["Ta", -0.453, 4.938, 6.5], ["Ta", 1.495, 0.705, 6.5], ["Ir", 2.395, 1.023, 24.814], ["Ir", 5.125, 1.023, 24.814], ["Ir", 3.739, 3.375, 24.814], ["Ir", 1.01, 3.375, 24.814], ["Ir", -0.376, 5.726, 24.814], ["Ir", 2.354, 5.726, 24.814], ["Ir", 3.756, 1.805, 27.032], ["Ir", 1.027, 1.805, 27.032], ["Ir", -0.359, 4.157, 27.032], ["Ir", 2.371, 4.157, 27.032], ["Ir", 0.985, 6.508, 27.032], ["Ir", 3.715, 6.508, 27.032], ["Ta", 1.405, 0.65, 15.814], ["Ta", 2.088, 3.566, 15.856], ["Ta", 2.565, 6.431, 15.839], ["Ta", 4.46, 2.114, 15.852], ["Ta", -0.442, 4.841, 15.841], ["Ta", 2.976, 1.405, 13.482], ["Ta", 3.516, 4.226, 13.501], ["Ta", 5.449, -0.003, 13.492], ["Ta", 0.539, 2.823, 13.502], ["Ta", 1.047, 5.641, 13.522], ["Ta", 4.484, 2.117, 11.164], ["Ta", -0.448, 4.939, 11.175], ["Ta", 1.491, 0.711, 11.175], ["Ta", 2.019, 3.523, 11.177], ["Ta", 2.532, 6.344, 11.172], ["Ir", 2.314, 5.668, 18.215], ["Ir", -0.39, 5.814, 18.175], ["Ir", 5.157, 0.981, 18.124], ["Ir", 2.479, 1.052, 18.062], ["Ir", 0.927, 3.361, 18.132], ["Ir", 3.739, 3.427, 18.116], ["Ir", 3.681, 6.501, 20.416], ["Ir", 0.986, 6.535, 20.404], ["Ir", 1.027, 1.798, 20.37], ["Ir", 3.768, 1.831, 20.401], ["Ir", 2.336, 4.13, 20.419], ["Ir", -0.377, 4.186, 20.404], ["Ir", 1.031, 0.239, 22.621], ["Ir", 3.762, 0.251, 22.618], ["Ir", 2.38, 2.582, 22.62], ["Ir", -0.342, 2.594, 22.618], ["Ir", 3.712, 4.94, 22.618], ["Ir", 0.989, 4.947, 22.619]]}, "run_times": ["r²SCAN relaxation of a bulk crystal, in our DFT code, 2 runs (1 atoms): 6 to 7 s each on 8 vCPUs (AMD EPYC).", "r²SCAN relaxation of the bulk crystals on their common plane lattice, in our DFT code (1 atoms): 115 s on 16 vCPUs (AMD EPYC).", "search for the stack's forms with the learned potentials PET-MAD-XS and PET-MAD, 2 runs (55 atoms): 160 to 185 s each on 16 vCPUs (AMD EPYC).", "r²SCAN relaxation of the stack, in our DFT code, 4 runs (55 atoms): 37 to 54 s each on one H200.", "r²SCAN single point, in our DFT code (55 atoms): 52 s on one H200.", "r²SCAN relaxation of one of the parted halves, in our DFT code, 2 runs (25 to 30 atoms): 73 to 94 s each on 16 vCPUs (AMD EPYC).", "r²SCAN single point, in our DFT code, 2 runs (25 to 30 atoms): 454 to 603 s each on 16 vCPUs (AMD EPYC).", "PBEsol relaxation of a bulk crystal, in our DFT code (1 atoms): 7 s on 16 vCPUs (AMD EPYC).", "PBEsol relaxation of a bulk crystal, in our DFT code (1 atoms): 5 s on 8 vCPUs (AMD EPYC).", "PBEsol single point, in our DFT code, 2 runs (25 to 30 atoms): 273 to 335 s each on 16 vCPUs (AMD EPYC).", "RPBE relaxation of a bulk crystal, in our DFT code (1 atoms): 16 s on 16 vCPUs (AMD EPYC).", "RPBE relaxation of a bulk crystal, in our DFT code (1 atoms): 5 s on 8 vCPUs (AMD EPYC).", "RPBE single point, in our DFT code, 2 runs (25 to 30 atoms): 293 to 481 s each on 16 vCPUs (AMD EPYC).", "PBEsol single point, in our DFT code (55 atoms): 25 s on one H200.", "RPBE single point, in our DFT code (55 atoms): 29 s on one H200.", "r²SCAN transmission in our DFT code (105 atoms): 55 s on one H200.", "PBEsol transmission in our DFT code (105 atoms): 72 s on one H200.", "LAK transmission in our DFT code (105 atoms): 59 s on one H200.", "PBEsol+SOC transmission in our DFT code (105 atoms): 200 s on one H200."]}